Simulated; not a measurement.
{"formula": "Mg0.889Zn0.111Se", "space_group": "F-43m", "property": "random alloy", "of": {"alloy": "Mg1-xZnxSe", "x": 0.111}, "method": {"name": "r²SCAN+rVV10 on a special quasirandom cell of 90 atoms, at 0 K and without the entropy of mixing; the gap is HSE06's without spin–orbit coupling, self-consistent on one k-point, plus what a dense mesh adds in the end members, and with degenerate band edges averaged", "program": "The DFT code, and icet 4.0 for the arrangement", "known_error": "In our tests on 14 alloys of tetrahedral semiconductors, the gap (with spin–orbit coupling, where that was calculated) was on average 0.2 eV narrower than the measured one (mostly at low temperature); outside the nitrides the bowing was on average 0.1 eV off, and usually too small; and six alloys' interaction parameters lay on average 0.03 eV from those fitted to phase diagrams, usually above."}, "notes": ["The gap with spin–orbit coupling is HSE06's, less the 0.12 eV that the coupling takes from the end members' gaps in r²SCAN+rVV10, in proportion.", "The distances are means over each shared site's 4 nearest atoms.", "The formation energy is relative to hcp Mg, hcp Zn and trigonal Se."], "structure": {"cell": {"a": 5.895}, "sites": [[{"Mg": 0.889, "Zn": 0.111}, "4a", 0, 0, 0], ["Se", "4c", 0.25, 0.25, 0.25]], "relaxed_in": "r²SCAN+rVV10", "starting_structure": "one between the relaxed MgSe and ZnSe, both begun in the structure of MgSe, which is a calculated one from the Open Quantum Materials Database"}, "values": {"band_gap_eV": 3.49, "band_gap_with_spin_orbit_eV": 3.37, "gap_type": "direct", "valence_top_at": "Γ", "conduction_bottom_at": "Γ", "bowing_at_this_x_eV": 0.5, "end_members_gaps_in_this_structure_eV": {"MgSe": 3.67, "ZnSe": 2.48}, "mixing_energy_meV_per_atom": 5.3, "interaction_parameter_eV_per_shared_site": 0.107, "formation_energy_eV_per_atom": -1.375, "density_g_per_cm3": 3.5, "volume_Å3_per_atom": 25.61, "volume_above_vegards_law_percent": 0.0, "mean_nearest_neighbour_distances_Å": {"Mg–Se": 2.56, "Zn–Se": 2.47}}, "ground_state": {"method": "r²SCAN+rVV10", "program": "dft", "energy_above_hull_meV_per_atom": 26}, "notes_on_the_results": {"notes": ["Among measured and predicted phases the hull is of MgSe (Fm-3m) and ZnSe (F-43m), and lies 21 meV per atom below the end members in this structure, from which the mixing energy is taken.", "The structure is the supercell's average, in MgSe's symmetry, and the atoms lie up to 0.13 Å from its sites. A learned potential took the relaxation's first steps, and DFT finished it."]}, "run_times": {"this_property": ["r²SCAN+rVV10 single point, 2 runs (2 atoms): 4 s (6×6×6 k-mesh, spin-polarised) and 6 s (9×9×9 k-mesh) on 4 vCPUs (Intel Xeon).", "r²SCAN+rVV10 relaxation (2 atoms, 6×6×6 k-mesh, 4 steps): 7 s on 4 vCPUs (Intel Xeon).", "r²SCAN+rVV10 single point with band energies, 2 runs (2 atoms, 6×6×6 k-mesh): 3 s (bands at 2 k-points) and 4 s (bands at 45 k-points) on 4 vCPUs (AMD EPYC).", "The learned potential PET-MAD, first guess at the structure, which DFT may not use (2 atoms): 11 s on 4 vCPUs (AMD EPYC).", "r²SCAN+rVV10 single point, 4 runs (2 atoms): from 5 s (6×6×6 k-mesh, spin-polarised) to 10 s (360 k-points) on 4 vCPUs (AMD EPYC), summing to 28 s.", "r²SCAN+rVV10 relaxation (2 atoms, 6×6×6 k-mesh, 4 steps): 7 s on 4 vCPUs (AMD EPYC).", "r²SCAN+rVV10 relaxation (90 atoms, 2×2×2 k-mesh, 2 steps): 85 s on 16 vCPUs (AMD EPYC).", "r²SCAN+rVV10 single point with band energies, 4 runs (2 atoms): from 5 s (6×6×6 k-mesh, bands at 68 k-points) to 6 s (45 k-points, bands at 3 k-points) on 4 vCPUs (AMD EPYC), summing to 22 s.", "r²SCAN+rVV10 single point with band energies (90 atoms, 1 k-point, bands at 1 k-point): 25 s on 16 vCPUs (AMD EPYC).", "The learned potential PET-MAD, relaxations of the shaken end members, with the choice of their supercell (90 atoms): 66 s on 4 vCPUs (AMD EPYC).", "HSE06 single point with band energies, 4 runs (2 atoms, bands at 3 k-points): from 7 s (5×5×5 k-mesh) to 9 s (45 k-points) on 16 vCPUs (AMD EPYC), summing to 31 s.", "icet and the learned potential PET-MAD, search for a special quasirandom structure, and its relaxation to start DFT from (90 atoms): 51 s on 4 vCPUs (AMD EPYC).", "r²SCAN+rVV10+SOC single point with band energies, 2 runs (2 atoms, 45 k-points, bands at 3 k-points): 8 to 9 s each on 4 vCPUs (AMD EPYC).", "HSE06 single point with unfolded bands (90 atoms, 1 k-point, bands at 1 k-point): 13 min on 32 vCPUs (AMD EPYC).", "Together these used 7.8 vCPU-hours.", "Its runs, timed or not, include those on its pure end members."]}}